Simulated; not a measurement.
{"formula": "C10H24Ga2I6P2", "space_group": "P-1", "property": "electric field gradients and quadrupole couplings", "method": {"name": "r²SCAN+rVV10", "program": "dft", "known_error": "In our tests on 74 crystals, 83 quadrupole couplings of various elements lay typically 10% from the measured ones, and within 25% four times in five, though small ones can be far off."}, "notes": ["The gradients are for atoms at rest. Vzz is the tensor's principal value of largest size. A coupling is the size of eQVzz/h, for the isotope's tabulated quadrupole moment Q (Stone, IAEA, INDC(NDS)-0833, 2021). A site's number counts its element's sites in the structure's order.", "Spin–orbit coupling is left out, which can move the gradients at and beside I. In our tests it moved some heavy elements' by next to nothing, and Bi's in Bi₂Se₃ by over half.", "Our tests had no ²H. Where water or a CH₃, NH₃ or NH₄ group turns, a measured coupling is an average, and can be far smaller.", "The remaining notes are on the crystal's structure and ground state.", "In a crystal of molecules, the gap in r²SCAN+rVV10 was typically 35 to 45% narrower than by G₀W₀ in our tests.", "With spin–orbit coupling a gap in r²SCAN+rVV10 is usually too narrow, so it needn't be nearer the real one than the gap without."], "caution": "Some of these results are doubtful; see the notes after them.", "structure": {"cell": {"a": 7.729, "b": 7.762, "c": 10.901, "alpha": 87.05, "beta": 83, "gamma": 81.07}, "sites": [["Ga", "2i", 0.2149, 0.3312, 0.2378], ["C", "2i", 0.3002, 0.8916, 0.7087], ["C", "2i", 0.3272, 0.7764, 0.8245], ["C", "2i", 0.4145, 0.6975, 0.354], ["C", "2i", 0.4524, 0.4661, 0.6758], ["C", "2i", 0.4805, 0.4546, 0.9435], ["P", "2i", 0.5004, 0.4101, 0.1985], ["H", "2i", 0.2043, 1.007, 0.7331], ["H", "2i", 0.2058, 0.7267, 0.8626], ["H", "2i", 0.2483, 0.8248, 0.6388], ["H", "2i", 0.2835, 0.6662, 0.3872], ["H", "2i", 0.3187, 0.4352, 0.6996], ["H", "2i", 0.3652, 0.8515, 0.8965], ["H", "2i", 0.3462, 0.4224, 0.9555], ["H", "2i", 0.4227, 0.9354, 0.6673], ["H", "2i", 0.4017, 0.7871, 0.274], ["H", "2i", 0.4282, 0.6667, 0.0729], ["H", "2i", 0.4588, 0.7673, 0.4259], ["H", "2i", 0.4481, 0.5576, 0.5961], ["I", "2i", 0.0205, 0.6068, 0.1684], ["I", "2i", 0.1539, 0.2433, 0.4637], ["I", "2i", 0.207, 0.0779, 0.0994]], "relaxed_in": "r²SCAN+rVV10", "starting_structure": "a measured one from the Crystallography Open Database"}, "values": {"sites": {"Ga": {"Vzz_1e21_V_per_m2": -3.35, "asymmetry": 0.38, "isotope": "69Ga", "quadrupole_coupling_size_MHz": 13.9, "highest_NQR_line_MHz": 7.09}, "C1": {"Vzz_1e21_V_per_m2": 1.27, "asymmetry": 0.1}, "C2": {"Vzz_1e21_V_per_m2": 1.23, "asymmetry": 0.43}, "C3": {"Vzz_1e21_V_per_m2": 1.33, "asymmetry": 0.03}, "C4": {"Vzz_1e21_V_per_m2": 1.26, "asymmetry": 0.51}, "C5": {"Vzz_1e21_V_per_m2": 1.24, "asymmetry": 0.85}, "P": {"Vzz_1e21_V_per_m2": -3.78, "asymmetry": 0.53}, "H1": {"Vzz_1e21_V_per_m2": 2.78, "asymmetry": 0.03, "isotope": "2H", "quadrupole_coupling_size_MHz": 0.192, "highest_NQR_line_MHz": 0.146}, "H2": {"Vzz_1e21_V_per_m2": 2.66, "asymmetry": 0.03, "isotope": "2H", "quadrupole_coupling_size_MHz": 0.184, "highest_NQR_line_MHz": 0.139}, "H3": {"Vzz_1e21_V_per_m2": 2.78, "asymmetry": 0.03, "isotope": "2H", "quadrupole_coupling_size_MHz": 0.192, "highest_NQR_line_MHz": 0.146}, "H4": {"Vzz_1e21_V_per_m2": 2.75, "asymmetry": 0.04, "isotope": "2H", "quadrupole_coupling_size_MHz": 0.19, "highest_NQR_line_MHz": 0.144}, "H5": {"Vzz_1e21_V_per_m2": 2.65, "asymmetry": 0.03, "isotope": "2H", "quadrupole_coupling_size_MHz": 0.183, "highest_NQR_line_MHz": 0.139}, "H6": {"Vzz_1e21_V_per_m2": 2.7, "asymmetry": 0.03, "isotope": "2H", "quadrupole_coupling_size_MHz": 0.186, "highest_NQR_line_MHz": 0.141}, "H7": {"Vzz_1e21_V_per_m2": 2.63, "asymmetry": 0.05, "isotope": "2H", "quadrupole_coupling_size_MHz": 0.182, "highest_NQR_line_MHz": 0.138}, "H8": {"Vzz_1e21_V_per_m2": 2.77, "asymmetry": 0.04, "isotope": "2H", "quadrupole_coupling_size_MHz": 0.191, "highest_NQR_line_MHz": 0.145}, "H9": {"Vzz_1e21_V_per_m2": 2.77, "asymmetry": 0.04, "isotope": "2H", "quadrupole_coupling_size_MHz": 0.191, "highest_NQR_line_MHz": 0.146}, "H10": {"Vzz_1e21_V_per_m2": 2.69, "asymmetry": 0.05, "isotope": "2H", "quadrupole_coupling_size_MHz": 0.186, "highest_NQR_line_MHz": 0.142}, "H11": {"Vzz_1e21_V_per_m2": 2.77, "asymmetry": 0.02, "isotope": "2H", "quadrupole_coupling_size_MHz": 0.192, "highest_NQR_line_MHz": 0.145}, "H12": {"Vzz_1e21_V_per_m2": 2.74, "asymmetry": 0.04, "isotope": "2H", "quadrupole_coupling_size_MHz": 0.189, "highest_NQR_line_MHz": 0.144}, "I1": {"Vzz_1e21_V_per_m2": 57.8, "asymmetry": 0.11, "Vzz_axis": "towards a neighbouring Ga", "isotope": "127I", "quadrupole_coupling_size_MHz": 961, "highest_NQR_line_MHz": 288}, "I2": {"Vzz_1e21_V_per_m2": 61.2, "asymmetry": 0.11, "Vzz_axis": "towards a neighbouring Ga", "isotope": "127I", "quadrupole_coupling_size_MHz": 1018, "highest_NQR_line_MHz": 305}, "I3": {"Vzz_1e21_V_per_m2": 56.9, "asymmetry": 0.08, "Vzz_axis": "towards a neighbouring Ga", "isotope": "127I", "quadrupole_coupling_size_MHz": 947, "highest_NQR_line_MHz": 284}}}, "ground_state": {"method": "r²SCAN+rVV10", "program": "dft", "energy_above_hull_meV_per_atom": 7, "magnetic_order": "none"}, "notes_on_the_results": {"notes": ["By Löwdin's projections, I1's p orbital along the axis of Vzz holds 1.48 electrons, and the two across it 1.91 each on average; I2's p orbital along the axis of Vzz holds 1.46 electrons, and the two across it 1.91 each on average; I3's p orbital along the axis of Vzz holds 1.48 electrons, and the two across it 1.91 each on average. These counts move charge from anions to cations, so they compare only between sites with like neighbours, and to about 0.03 electron. In our tests such counts followed large changes of a gradient, but not always those of about 10%.", "Where the asymmetry is near 1, Vzz's sign and axis say little."]}, "run_times": {"this_property": ["r²SCAN+rVV10 single point with electric field gradients (44 atoms, 75 k-points): 21 s on 16 vCPUs (AMD EPYC).", "r²SCAN+rVV10 single point (44 atoms, 75 k-points): 35 s on 16 vCPUs (AMD EPYC).", "Together these used 15 vCPU-minutes."]}}